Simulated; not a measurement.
{"formula": "K2PrErSe4", "space_group": "P2/m", "property": "effective masses", "method": {"name": "r²SCAN+rVV10 without spin–orbit coupling or phonons, as the bare bands' conductivity masses, averaged over each edge's carriers at 300 K", "program": "Our DFT code and BoltzTraP2 26.3.1", "known_error": "We have no test with 4f electrons in the core, and in our tests against HSE06 with spin–orbit coupling, r²SCAN's mean masses were 8% off for the electrons of 12 semiconductors and 13% off for the holes of nine, which were mostly too light."}, "notes": ["A carrier's mass is the harmonic mean over directions.", "The distance to the next band is the least at one k-point, among the states within 0.1 eV of the edge.", "Real 4f levels, which are left out, can lie within the gap, and then take the place of a band edge.", "Coordinates of k are in the reciprocal axes of the conventional cell.", "The remaining notes are on the crystal's structure and ground state.", "Pr and Er are calculated as trivalent, with their 4f electrons held in the core, so those moments and levels are left out. Their PAW files are pslibrary's, regenerated with an added f projector that was set by agreement with VASP.", "The gap in r²SCAN+rVV10 is usually too narrow, but the 4f levels that are left out, above all Pr's and Tb's, can really lie inside a wide gap, and make the real one narrower still."], "structure": {"cell": {"a": 7.35, "b": 4.238, "c": 7.951, "beta": 107.91}, "sites": [["K", "1a", 0, 0, 0], ["K", "1e", 0.5, 0.5, 0], ["Pr", "1f", 0, 0.5, 0.5], ["Er", "1g", 0.5, 0, 0.5], ["Se", "2m", 0.2494, 0, 0.7133], ["Se", "2n", 0.2748, 0.5, 0.2921]], "relaxed_in": "r²SCAN+rVV10", "starting_structure": "a calculated one from the Alexandria database"}, "values": {"electron_mass_mₑ": 0.55, "electron_masses_by_direction_mₑ": {"along b": 0.43, "at 9° from the normal to the bc plane": 0.53, "at 9° from c": 0.81}, "electron_density_of_states_mass_mₑ": 0.98, "effective_density_of_conduction_states_at_300_K_per_cm3": 2.5e+19, "conduction_bottom_at": "zone-boundary point k = (0.5, 0.5, −0.5)", "distance_to_the_next_conduction_band_eV": 0.05, "hole_mass_mₑ": 0.74, "hole_masses_by_direction_mₑ": {"along a": 0.53, "along b": 0.54, "normal to the ab plane": 2.8}, "hole_density_of_states_mass_mₑ": 1.3, "effective_density_of_valence_states_at_300_K_per_cm3": 3.8e+19, "valence_top_at": "Γ", "distance_to_the_next_valence_band_eV": 0.0}, "ground_state": {"method": "r²SCAN+rVV10", "program": "our DFT code", "energy_above_hull_meV_per_atom": 10, "magnetic_order_without_4f_moments": "none"}, "notes_on_the_results": {"notes": ["The conduction band comes within 0.02 eV of its bottom at Γ too.", "Two bands meet at the valence top, to within 5 meV."]}, "run_times": {"this_property": ["Our DFT code, r²SCAN+rVV10 single point with band energies, 5 runs (8 atoms, 36 k-points): from 7 s (bands at 72 k-points) to 19 s (bands at 320 k-points) on 16 vCPUs (Intel Xeon), summing to 66 s.", "BoltzTraP2, band interpolation and Boltzmann transport (8 atoms, 5 bands, 575 irreducible k-points): 4 s on 4 vCPUs (AMD EPYC).", "Together these used 18 vCPU-minutes."]}}